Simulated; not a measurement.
{"film": "densified amorphous SiO₂", "guest": "Hf", "charge": "+2", "method": "Plane-wave PAW DFT in our DFT code, at Γ, in fixed periodic cells with one added atom of the guest. Many starts were proposed by a learned potential, and r²SCAN found every structure here, with a cutoff of 330 eV, coarse grids and a held total spin. Energies are single points at those structures, with a free spin and the program's search for lower electronic states, in r²SCAN, r²SCAN+rVV10 and PBEsol at 570 eV, and in HSE06 and DD-PBE0 at 510 eV. (The cutoffs are smooth, and the program's warnings quote their upper ends, 10% higher.) Another method may prefer another site, spin or path than r²SCAN's. DD-PBE0 is PBE0 with 1/ε∞ of exact exchange, here 0.43. A full shell with a wide gap was tested for a magnetic state only in r²SCAN. There is no spin–orbit coupling, and no thermal or zero-point term. A cell's highest filled and lowest empty Kohn–Sham levels are given where they lie at the guest, shifted for its images, which can put them outside the gap.", "cells": "The film is modelled by 5 periodic cells, with no surface, which were chosen from 12 for a low energy and a wide gap. Each was built from chosen groups, with no dangling bond, by Wooten, Winer and Weaire's bond switching on our own rough springs, at a chosen 2.7 g/cm³, so its chemistry is assumed, and a deposited film has more defects. The learned potential PET-MAD-S 1.6 then relaxed each, with or without a brief anneal, and kept whichever of 40 or more local disturbances lowered it, and r²SCAN+rVV10 relaxed it to zero stress. This record uses 2 of them.", "check_against_measurements": "This film and charge haven't been checked. In the method's main check, which it missed, singly charged ions' barriers in SiO₂ and As₂Se₃ were about a quarter too low. Six looser comparisons were from 56% too low to 31% too high, and four disputed or doubtful measurements were missed by factors of 2 to 9.", "known_errors": "Cells' barriers scatter by a median 21% of their mean. A missed chain leaves a barrier too high, and a missed site too low. Searched twice as hard from another seed, 11 barriers under 2.8 eV moved by a mean of 7% (37% at worst). Higher ones are usually too high: 11 moved by a mean of 12% (39% at worst), mostly downwards. The RPA, at r²SCAN's structures, differed from 113 full shells' barriers by a mean of 4%, and VASP's r²SCAN from 14 barriers by 1%. In cells four times as large, 9 barriers at charge +1 moved by a mean of 1.4%, and 3 other saddles weren't found again. Real films have rarer and deeper traps, and other defects, than a few small cells do.", "film_alone": {"atoms_in_a_cell": {"Si": 40, "O": 80}, "density_g_per_cm3": 2.57, "r²SCAN_permittivity_at_Γ_as_a_median_of_three_cells": {"static": 4.32, "optical": 2.33}, "gap_at_Γ_eV": {"r²SCAN": 6.37, "r²SCAN+rVV10": 6.26, "PBEsol": 5.62, "HSE06": 7.54, "DD-PBE0": 10.23}}, "definitions": "A cell's barrier is the highest top on the lowest chain of hops found that takes the guest from its lowest site to a site at least 10 Å away, and counts from the lowest site. The search, in r²SCAN, pulled the guest from the low sites in many directions, ran elastic bands between some of them, converged the saddles that mattered, and relaxed to both sides of each. The other methods were run only at the first site and r²SCAN's one or two highest tops, so they can miss their own highest. It's that atom's own barrier, with no field and no other defect. The charge is the whole cell's, and the barrier has no correction for its images. The film's strain energy is that of its atoms as they stand, with the guest taken away, over the untouched film. Its lasting change compares the last site with the first, each emptied and relaxed. Two of the film's atoms count as bonded up to 0.33 Å over their covalent radii's sum, unless both are Si, Ge, B or P and they share two or more N, O or C neighbours. A bond is listed as broken or made only if their distance also changes by over 0.5 Å, and a metal's contacts with metals, Si or Ge aren't listed.", "this_charge's_mean_energy_over_the_stablest_at_mid-gap_eV": {"r²SCAN": 0.0, "HSE06": 0.0}, "mean_barrier_eV": {"r²SCAN": 3.78, "r²SCAN+rVV10": 3.74, "PBEsol": 3.51, "HSE06": 3.86, "DD-PBE0": 4.02}, "methods_spread_percent_of_r²SCAN's": 13, "methods_agree_on_the_cells'_order": true, "rates": {"about": "log₁₀ of the rate a second of such a move, from each method's mean barrier, with an assumed prefactor of 10¹³ a second, no field, and the film and the charge unchanged. An error of 0.2 eV is 1.5 powers of ten at 400 °C.", "100 °C": {"r²SCAN": -38.1, "r²SCAN+rVV10": -37.5, "PBEsol": -34.4, "HSE06": -39.1, "DD-PBE0": -41.3, "r²SCAN's_slowest_and_fastest_cells": [-40.4, -35.7]}, "400 °C": {"r²SCAN": -15.3, "r²SCAN+rVV10": -15.0, "PBEsol": -13.3, "HSE06": -15.9, "DD-PBE0": -17.1, "r²SCAN's_slowest_and_fastest_cells": [-16.6, -14.0]}}, "by_cell": {"cell 1": {"search": "8 paths that a learned potential proposed, 918 pulls (218 of them drawing together atoms of the film that had lost a bond) and 22 bands met 365 sites and 87 converged saddles, in 32,310 force calls, of which the last 6,741 gained little or nothing.", "barrier_eV": {"r²SCAN": 3.61, "r²SCAN+rVV10": 3.57, "PBEsol": 3.46, "HSE06": 3.68, "DD-PBE0": 3.91}, "r²SCAN": {"lowest_site": {"film's_bonds_changed": {"broken": {"Si–O": 2}, "made": {"Si–Si": 1}}, "neighbours_Å": "O 1.88, O 1.88, O 2.19, O 2.27, O 2.50, O 2.57", "cell's_moment_μB": 0, "lowest_empty_level": {"over_the_film's_valence_edge_eV": 3.54, "share_on_the_guest": 0.59}, "film's_strain_energy_eV": 10.28, "atoms_within_3.6_Å_of_the_guest_xyz": "O 1.66 0.26 0.84; O 0.34 1.34 -1.28; O -1.16 1.35 1.27; O 0.66 -1.97 -0.91; O -0.20 -2.08 1.38; O -2.16 -1.40 0.04; O 2.27 -0.28 -2.00; Si 1.62 1.20 -2.34; Si -1.85 -1.96 1.56; Si 0.61 -3.11 0.35; O -0.63 -0.48 -3.12; Si -1.59 0.73 2.81; Si 1.82 -1.82 -2.14; O -2.21 -0.73 2.53; Si -1.38 3.04 0.87; Si 3.20 0.04 1.32; O -0.19 0.56 3.54"}, "highest_top": {"distance_from_the_lowest_site_Å": 1.5, "film's_bonds_changed_since_then": "none", "neighbours_Å": "O 1.86, O 2.22, O 2.27, O 2.29, O 2.37, O 2.57, O 2.86", "cell's_moment_μB": 0, "highest_filled_level": {"over_the_film's_valence_edge_eV": 0.17, "share_on_the_guest": 0.0}, "lowest_empty_level": {"over_the_film's_valence_edge_eV": 2.24, "share_on_the_guest": 0.68}, "film's_strain_energy_eV": 12.2, "atoms_within_3.6_Å_of_the_guest_xyz": "O 1.41 1.05 -0.60; O -0.05 0.82 2.07; O 0.40 -0.84 -2.07; O -1.03 2.03 0.25; O -1.05 -1.92 0.91; O -1.86 -1.25 -1.25; O 2.52 -0.31 1.32; Si -0.22 2.48 1.70; Si -2.54 -1.91 0.12; Si 2.81 0.62 -1.44; Si -0.94 -1.70 -2.56; O 1.73 -2.81 -0.19; Si 1.39 0.14 -3.21; O -2.83 1.51 -1.46; Si -0.58 -2.57 2.41; Si -2.01 2.79 -0.97; O -3.44 -0.76 0.71"}, "hops": [{"top_eV": 3.61, "top_is": "the highest point of a pull or a band, as no saddle converged", "neighbours_at_the_top_Å": "O 1.86, O 2.22, O 2.27, O 2.29, O 2.37, O 2.57, O 2.86", "next_site_eV": 1.59, "neighbours_there_Å": "O 1.88, O 1.91, O 2.17, O 2.43, O 2.74, O 2.89", "guest_moves_Å": 3.2, "film's_largest_move_Å": 1.2, "lesser_sites_passed": 2}, {"top_eV": 3.54, "neighbours_at_the_top_Å": "O 2.11, O 2.19, O 2.21, O 2.33, O 2.47, O 2.51", "next_site_eV": 1.74, "neighbours_there_Å": "O 1.90, O 1.91, O 2.34, O 2.41, O 2.52, O 2.64, Si 2.67", "guest_moves_Å": 2.2, "film's_largest_move_Å": 1.9, "lesser_sites_passed": 3}, {"top_eV": 3.52, "neighbours_at_the_top_Å": "O 2.04, O 2.15, O 2.22, O 2.27", "next_site_eV": 1.89, "neighbours_there_Å": "O 1.82, O 2.15, O 2.27, O 2.35, Si 2.63", "guest_moves_Å": 4.5, "film's_largest_move_Å": 1.4, "lesser_sites_passed": 7}, {"top_eV": 3.51, "neighbours_at_the_top_Å": "O 1.88, O 1.91, O 2.17, O 2.23, O 2.33", "next_site_eV": 1.22, "neighbours_there_Å": "O 1.87, O 1.90, O 2.19, O 2.24, O 2.34, O 2.75, O 2.94", "guest_moves_Å": 2.6, "film's_largest_move_Å": 2.5, "lesser_sites_passed": 2}, {"top_eV": 2.88, "neighbours_at_the_top_Å": "O 1.88, O 1.91, O 1.96, O 2.22, O 2.25", "next_site_eV": 1.52, "neighbours_there_Å": "O 1.88, O 1.89, O 2.07, O 2.18, O 2.33, O 2.88", "guest_moves_Å": 0.1, "film's_largest_move_Å": 1.5}, {"top_eV": 2.61, "neighbours_at_the_top_Å": "O 1.89, O 1.92, O 1.99, O 2.18, O 2.44", "next_site_eV": 2.19, "neighbours_there_Å": "O 1.88, O 1.91, O 2.11, O 2.17, O 2.27", "guest_moves_Å": 2.4, "film's_largest_move_Å": 4.4, "lesser_sites_passed": 7}], "film's_bonds_changed_at_the_end": {"broken": {"Si–O": 2, "Si–Si": 1}, "made": {"Si–O": 2}}, "lasting_change_in_the_film_eV": 0.0}}, "cell 2": {"search": "12 paths that a learned potential proposed, 758 pulls (226 of them drawing together atoms of the film that had lost a bond) and 23 bands met 386 sites and 105 converged saddles, in 32,014 force calls, of which the last 688 gained little or nothing.", "barrier_eV": {"r²SCAN": 3.96, "r²SCAN+rVV10": 3.9, "PBEsol": 3.56, "HSE06": 4.04, "DD-PBE0": 4.13}, "r²SCAN": {"lowest_site": {"film's_bonds_changed": {"broken": {"Si–O": 4}, "made": {"Si–O": 2}}, "neighbours_Å": "O 1.86, O 1.91, O 2.17, O 2.21, O 2.27, O 2.46", "guest's_Bader_charge_e": 2.7, "cell's_moment_μB": 0, "highest_filled_level": {"over_the_film's_valence_edge_eV": -1.17, "share_on_the_guest": 0.0}, "lowest_empty_level": {"over_the_film's_valence_edge_eV": 3.05, "share_on_the_guest": 0.01}, "film's_strain_energy_eV": 11.04, "atoms_within_3.6_Å_of_the_guest_xyz": "O -0.86 1.09 -1.24; O 0.24 1.21 1.46; O 2.12 0.28 -0.33; O -1.56 -0.75 1.36; O -0.59 -2.16 -0.34; O 1.08 -1.34 -1.77; Si -1.70 -2.35 0.86; Si 2.51 -0.51 -1.80; Si 0.42 -2.88 -1.55; Si 3.19 0.71 0.92; Si -1.38 2.56 -1.78; Si 0.12 1.51 3.06; O 2.79 -0.40 2.05"}, "highest_top": {"distance_from_the_lowest_site_Å": 8.7, "film's_bonds_changed_since_then": {"broken": {"Si–O": 3}, "made": {"Si–O": 4}}, "neighbours_Å": "O 1.79, O 2.12, O 2.18, O 2.32, O 2.34, O 2.37, O 2.60", "guest's_Bader_charge_e": 2.57, "cell's_moment_μB": 0, "film's_strain_energy_eV": 11.52, "atoms_within_3.6_Å_of_the_guest_xyz": "O 0.95 1.52 0.08; O 1.02 -1.55 1.01; O -1.68 1.04 0.93; O -0.18 -1.59 -1.68; O -1.93 0.13 -1.33; O 0.02 0.20 2.36; O 0.17 0.83 -2.46; Si -0.90 -0.39 -2.56; Si -2.53 1.42 -0.45; Si -0.90 1.59 2.31; Si 0.50 -1.32 2.64; Si 2.62 -2.10 0.68; O 0.05 2.80 1.97; O -1.82 2.72 -1.04; Si 1.62 2.78 1.39; O 2.68 1.55 1.68; O -1.43 -3.12 0.79"}, "hops": [{"top_eV": 2.9, "top_is": "the highest point of a pull or a band, as no saddle converged", "neighbours_at_the_top_Å": "O 1.85, O 1.98, O 2.11, O 2.15, O 2.18", "next_site_eV": 0.16, "neighbours_there_Å": "O 1.85, O 2.00, O 2.18, O 2.19, O 2.26, O 2.29", "guest_moves_Å": 0.4, "film's_largest_move_Å": 1.0}, {"top_eV": 3.26, "neighbours_at_the_top_Å": "O 1.86, O 1.93, O 2.20, O 2.32, O 2.43", "next_site_eV": 2.18, "neighbours_there_Å": "O 1.87, O 1.90, O 2.15, O 2.24, O 2.50", "guest_moves_Å": 2.3, "film's_largest_move_Å": 2.5, "lesser_sites_passed": 1}, {"top_eV": 3.66, "neighbours_at_the_top_Å": "O 1.79, O 2.20, O 2.27, O 2.29, O 2.35", "next_site_eV": 2.41, "neighbours_there_Å": "O 1.72, O 2.23, O 2.26, O 2.36, O 2.37", "guest_moves_Å": 0.8, "film's_largest_move_Å": 2.6, "lesser_sites_passed": 2}, {"top_eV": 3.02, "neighbours_at_the_top_Å": "O 1.73, O 2.12, O 2.19, O 2.63, O 2.85, O 2.95", "next_site_eV": 2.16, "neighbours_there_Å": "O 1.73, O 2.14, O 2.26, O 2.28, O 2.74, O 2.92", "guest_moves_Å": 2.1, "film's_largest_move_Å": 0.5}, {"top_eV": 3.47, "neighbours_at_the_top_Å": "O 1.73, O 2.14, O 2.25, O 2.44, O 2.50, O 2.51, O 2.87, O 2.87", "next_site_eV": 2.22, "neighbours_there_Å": "O 1.86, O 1.90, O 2.22, O 2.22, O 2.24, O 2.59, O 2.93", "guest_moves_Å": 4.1, "film's_largest_move_Å": 3.4, "lesser_sites_passed": 2}, {"top_eV": 3.96, "neighbours_at_the_top_Å": "O 1.79, O 2.12, O 2.18, O 2.32, O 2.34, O 2.37, O 2.60", "next_site_eV": 1.71, "neighbours_there_Å": "O 1.90, O 1.92, O 2.20, O 2.20, O 2.23, O 2.73", "guest_moves_Å": 3.3, "film's_largest_move_Å": 3.9, "lesser_sites_passed": 1}], "film's_bonds_changed_at_the_end": {"broken": {"Si–O": 4}, "made": {"Si–O": 4}}, "lasting_change_in_the_film_eV": -5.5}}}, "doubts": ["Some of these results are doubtful; see the notes after them."], "notes_on_the_results": {"doubts": ["The highest top in cell 1 is the highest point of a pull or a band, as no saddle converged, so it's rough.", "The search in cell 2 was still finding lower chains or sites near its end."]}, "run_times": ["further relaxations at one charge, in r²SCAN at the searches' cutoff, in our DFT code, 2 runs (121 atoms): 68 to 79 s each on one H100.", "a stretch of the search for hops, in r²SCAN at the searches' cutoff, in our DFT code, 5 runs (121 atoms): 594 to 3,004 s each on one H100.", "searches for saddles and their ends with a learned potential, and not DFT, 4 runs (121 atoms): 629 to 656 s each on one shared H100.", "saddles from proposed paths, in r²SCAN at the searches' cutoff, in our DFT code, 2 runs (121 atoms): 228 to 322 s each on one H100.", "bands that could complete a lower chain, in r²SCAN at the searches' cutoff, in our DFT code, 2 runs (121 atoms): 68 to 79 s each on one H100.", "single points in r²SCAN, with the search for lower states, in our DFT code, 7 runs (120 to 121 atoms): 347 to 1,214 s each on 8 vCPUs (AMD EPYC 9755).", "single points in r²SCAN, then r²SCAN+rVV10, then PBEsol, with the search for lower states, in our DFT code, 5 runs (121 atoms): 249 to 398 s each on 8 vCPUs (AMD EPYC 9755).", "single points in HSE06, then DD-PBE0, with the search for lower states, in our DFT code, 5 runs (121 atoms): 29 to 37 s each on one H100.", "relaxations of the film with the guest taken out, in r²SCAN at the searches' cutoff, in our DFT code, 2 runs (120 atoms): 344 to 520 s each on 4 vCPUs (AMD EPYC 9755)."]}